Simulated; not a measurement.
{"material": "amorphous Fe₇₂B₂₀Co₈", "nominal_atomic_percent": {"B": 20.0, "Co": 8.0, "Fe": 72.0}, "how_its_cells_were_made": "The learned potential PET-OMat-S 1.0 cooled 4 melts of about 100 atoms (starting temperature 2600 to 2700 K) at 72 to 75 K/ps, with its pressure corrected to DFT's, to 45% of their starting temperature, and then to 300 K in a few ps. VASP, in r²SCAN at one k-point, with collinear spin from a ferromagnetic start, then relaxed each glass's atoms and volume at 0 K. So fast a quench leaves more disorder than a real glass has, and the composition may really crystallise or unmix.", "cell": "Number 1 of 4. One cell's values scatter about the glass's.", "atoms_in_the_cell": {"B": 20, "Co": 8, "Fe": 72}, "structure": {"method": "A learned potential's quench, relaxed in r²SCAN by VASP.", "cubic_cell_side_angstrom": 10.17, "positions_angstrom": {"B": [[0.21, 5.46, 6.79], [6.47, 9.34, 2.76], [0.12, 6.85, 9.69], [6.67, 2.04, 4.06], [2.38, 5.58, 1.87], [8.9, 1.67, 6.99], [3.66, 6.89, 9.02], [7.56, 2.11, 0.86], [5.12, 8.34, 3.52], [8.71, 4.87, 1.16], [5.12, 10.1, 9.26], [9.83, 4.41, 2.49], [3.62, 8.95, 6.65], [4.86, 1.81, 3.98], [9.38, 8.06, 3.2], [6.48, 4.4, 5.91], [1.22, 3.03, 4.91], [7.1, 1.98, 7.37], [2.17, 1.73, 9.23], [0.79, 9.27, 8.07]], "Co": [[9.99, 2.49, 3.36], [1.37, 6.89, 5.78], [7.5, 5.42, 4.49], [5.14, 8.35, 5.57], [3.29, 2.97, 4.74], [2.4, 8.16, 8.14], [7.61, 0.85, 5.72], [1.07, 3.45, 8.81]], "Fe": [[5.06, 6.32, 4.28], [8.29, 5.23, 6.76], [1.89, 1.03, 3.92], [0.55, 5.38, 0.87], [1.62, 3.78, 2.78], [1.08, 6.8, 3.09], [5.72, 3.88, 4.03], [3.81, 1.16, 0.27], [8.46, 9.53, 4.22], [4.07, 4.52, 2.5], [8.82, 6.21, 2.68], [5.97, 6.22, 9.47], [4.32, 10.06, 2.71], [10.05, 4.77, 4.62], [4.95, 3.6, 0.12], [5.61, 2.36, 5.96], [6.4, 5.42, 2.01], [8.03, 3.12, 5.33], [5.82, 2.46, 2.05], [0.09, 8.07, 1.27], [3.81, 0.66, 5.56], [10.11, 0.19, 2.42], [8.86, 0.6, 0.3], [3.01, 8.4, 4.48], [6.83, 8.85, 9.6], [6.12, 0.25, 1.01], [0.31, 1.08, 8.32], [2.17, 9.3, 2.09], [7.92, 3.56, 2.72], [9.44, 8.8, 9.35], [9.63, 2.98, 0.79], [0.67, 8.95, 4.35], [7.24, 8.61, 6.29], [9.35, 5.04, 8.96], [3.9, 2.55, 8.05], [2.54, 3.76, 0.42], [10.05, 3.38, 6.71], [9.49, 9.37, 6.61], [7.82, 7.22, 8.16], [7.11, 7.63, 3.84], [10.15, 7.3, 7.69], [2.09, 7.21, 0.43], [1.52, 9.83, 9.99], [4.44, 4.49, 6.11], [9.2, 7.13, 5.21], [10.04, 1.18, 5.27], [3.25, 0.21, 8.21], [3.5, 2.15, 2.41], [2.06, 4.44, 6.52], [5.93, 0.06, 4.45], [2.73, 5.49, 4.32], [5.82, 7.72, 1.54], [1.72, 9.74, 6.29], [1.97, 1.98, 6.64], [8.08, 8.81, 1.68], [8.53, 2.72, 8.75], [3.56, 6.7, 6.58], [7.94, 0.21, 8.17], [4.02, 5.83, 0.53], [3.6, 7.21, 2.46], [6.34, 3.98, 7.97], [3.99, 8.7, 0.16], [6.03, 6.29, 6.73], [7.9, 1.08, 2.68], [1.41, 1.68, 1.14], [7.23, 4.04, 0.15], [8.24, 6.71, 0.32], [5.04, 8.22, 8.11], [4.0, 4.92, 8.37], [6.28, 1.7, 9.32], [5.61, 0.23, 7.19], [1.74, 5.8, 8.55]]}}, "density": {"method": "The volume that VASP's r²SCAN gave after the learned potential's quench.", "known_error": "Against 31 measured amorphous metals it was 3% high on average, and its root-mean-square error in a change was 9%.", "g_per_cm3": 7.43}}